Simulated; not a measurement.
{"formula": "Rb2Na2CdP2", "space_group": "R-3m", "property": "spin–orbit splittings at the band edges", "method": {"name": "r²SCAN with spin–orbit coupling", "program": "dft", "known_error": "In our tests on 11 semiconductors with no atom heavier than tellurium, r²SCAN's split-off energies were typically 5% under the measured ones (in Carrier and Wei, arXiv:cond-mat/0403409), while its gaps are usually too narrow, and its spin splittings have had only one test against measurement (Sakano et al., arXiv:1205.3005)."}, "notes": ["The bands, and so the gap, were made self-consistent with spin–orbit coupling, with no atom moved.", "The crystal has an inversion, which with time reversal keeps every level twofold, so no band's spins are split."], "caution": "The crystal's structure or ground state is in some doubt; see the notes after the results.", "values": {"r²SCAN_gap_without_the_coupling_eV": 1.13, "r²SCAN_gap_with_the_coupling_eV": 1.11, "valence_top_at": "Γ", "conduction_bottom_at": "Γ", "valence_spin_splitting_meV": 0, "valence_spin_splitting_coefficient_α_eV_Å": 0, "conduction_spin_splitting_meV": 0, "conduction_spin_splitting_coefficient_α_eV_Å": 0}, "structure": {"cell": {"a": 5.254, "c": 28.908}, "sites": [["Rb", "6c", 0, 0, 0.2044], ["Na", "6c", 0, 0, 0.3913], ["Cd", "3a", 0, 0, 0], ["P", "6c", 0, 0, 0.0824]], "relaxed_in": "r²SCAN+rVV10", "starting_structure": "a calculated one, made by putting other elements into a structure from the Materials Project or the Crystallography Open Database and relaxing it with the learned potential PET-OMat"}, "ground_state": {"method": "r²SCAN+rVV10", "program": "dft", "energy_above_hull_meV_per_atom": 60, "magnetic_order": "none"}, "notes_on_the_results": {"notes": ["Without the coupling, neither edge is a threefold level that lies clear of the other bands, so no split-off energy is given.", "The remaining notes are on the crystal's structure and ground state.", "At its size, the gap in r²SCAN+rVV10 is typically 20 to 40% too narrow, by our tests, and can be under half the real one."]}, "run_times": {"this_property": ["r²SCAN single point, 2 runs (7 atoms): 4 s (49 k-points) and 6 s (196 k-points) on 4 vCPUs (AMD EPYC).", "r²SCAN single point with band energies, 2 runs (7 atoms, 49 k-points): 5 s (bands at 20 k-points) and 6 s (bands at 36 k-points) on 4 vCPUs (AMD EPYC).", "r²SCAN+SOC single point with band energies (7 atoms, 49 k-points, with a search for the band edges over many further k-points): 8 s on 16 vCPUs (Intel Xeon).", "Together these used 3.5 vCPU-minutes."]}}